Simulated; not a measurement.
{"formula": "C8H9N3", "space_group": "P2_1/c", "property": "effective masses", "method": {"name": "r²SCAN+rVV10 without spin–orbit coupling or phonons, as the bare bands' conductivity masses, averaged over each edge's carriers at 300 K", "program": "The DFT code and BoltzTraP2 26.3.1"}, "notes": ["A carrier's mass is the harmonic mean over directions.", "The distance to the next band is the least at one k-point, among the states within 0.1 eV of the edge.", "Values are capped at 50 mₑ. A heavier mass is only rough, and the interpolation's noise can make it far too light.", "Coordinates of k are in the reciprocal axes of the conventional cell.", "The remaining notes are on the crystal's structure and ground state.", "In a crystal of molecules, the gap in r²SCAN+rVV10 was typically 35 to 45% narrower than by G₀W₀ in our tests."], "caution": "Some of these results are doubtful; see the notes after them.", "structure": {"cell": {"a": 5.614, "b": 8.12, "c": 15.828, "beta": 103.38}, "sites": [["C", "4e", 0.0185, 0.1655, 0.4309], ["C", "4e", 0.1015, 0.5074, 0.8209], ["C", "4e", 0.1324, 0.5268, 0.233], ["C", "4e", 0.1745, 0.6582, 0.5038], ["C", "4e", 0.1796, 0.0605, 0.4027], ["C", "4e", 0.2142, 0.7038, 0.1216], ["C", "4e", 0.2437, 0.2401, 0.0799], ["C", "4e", 0.2915, 0.6343, 0.2043], ["H", "4e", 0.0926, 0.1443, 0.8212], ["H", "4e", 0.2206, 0.5913, 0.7966], ["H", "4e", 0.2036, 0.5784, 0.4522], ["H", "4e", 0.1944, 0.1642, 0.1301], ["H", "4e", 0.2856, 0.1353, 0.6049], ["H", "4e", 0.3604, 0.0341, 0.4421], ["H", "4e", 0.374, 0.0663, 0.8422], ["H", "4e", 0.4036, 0.1873, 0.0618], ["H", "4e", 0.4713, 0.6621, 0.2444], ["N", "4e", 0.0375, 0.2436, 0.0058], ["N", "4e", 0.1939, 0.0441, 0.8148], ["N", "4e", 0.3309, 0.6845, 0.5789]], "relaxed_in": "r²SCAN+rVV10", "starting_structure": "a measured one from the Crystallography Open Database"}, "values": {"electron_mass_mₑ": 3.9, "electron_masses_by_direction_mₑ": {"along b": 2.5, "along a": 2.7, "normal to the ab plane": "over 50"}, "electron_density_of_states_mass_mₑ": 5.7, "effective_density_of_conduction_states_at_300_K_per_cm3": 3.4e+20, "conduction_bottom_at": "zone-boundary point k = (0, 0.5, 0.5)", "distance_to_the_next_conduction_band_eV": 0.0, "hole_mass_mₑ": 12, "hole_masses_by_direction_mₑ": {"at 32° from [101]": 9.5, "at 20° from [10−1]": 11, "along b": 17}, "hole_density_of_states_mass_mₑ": 12, "effective_density_of_valence_states_at_300_K_per_cm3": 1e+21, "valence_top_at": "near k = (0.17, 0.02, −0.54)", "distance_to_the_next_valence_band_eV": 0.0}, "ground_state": {"method": "r²SCAN+rVV10", "program": "dft", "energy_above_hull_meV_per_atom": 157, "magnetic_order": "none"}, "notes_on_the_results": {"notes": ["Electrons, whose edge lies at the zone-boundary point k = (0, 0.5, 0.5): 2.52 mₑ along b, 2.69 along a and 340 normal to the ab plane, with a harmonic mean of 3.89. Their density-of-states mass, with all bands and valleys, is 5.69 mₑ. Two bands meet at the edge, to within 5 meV.", "HSE06 puts the conduction bottom at zone-boundary point k = (0, 0.5, 0), so the electrons' masses may differ from these.", "The remaining notes are on the crystal's structure and ground state.", "Its volume ends 8% smaller and its cell's b ends 8% shorter than in the measured structure from which it began. The calculation leaves out thermal and zero-point expansion."], "on_the_method": {"known_error": "We have no test on crystals of molecules or on bands as narrow as its electrons' and holes', whose masses depend strongly on the functional, and whose real carriers often hop as small polarons."}}, "run_times": {"this_property": ["r²SCAN+rVV10 single point with band energies, 6 runs (80 atoms, 16 k-points): from 15 s (bands at 2 k-points) to 3.4 min (bands at 320 k-points) on 16 vCPUs, summing to 6.8 min.", "BoltzTraP2, band interpolation and Boltzmann transport (80 atoms, 8 bands, 279 irreducible k-points): 3 s on 4 vCPUs (Intel Xeon).", "Together these used 1.8 vCPU-hours."]}}